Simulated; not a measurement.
{"formula": "CaSc2Se4", "space_group": "P2/m", "property": "Seebeck coefficient against doping and temperature", "of": {"carriers": "electrons"}, "method": {"name": "Boltzmann equation at a constant relaxation time, on r²SCAN's bands with spin–orbit coupling and without rVV10", "program": "The DFT code and BoltzTraP2 26.3.1", "known_error": "In our tests on 18 doped crystals with gaps under 1 eV in r²SCAN, it missed 76 measured coefficients by 24 μV/K in the median, and nine in ten by under 100."}, "notes": ["BoltzTraP2 interpolated the bands from 321 k-points that symmetry leaves distinct, and misses further points near the edges by about 1 meV.", "Each mass is that of one parabolic band with as many electrons and the same conductivity or Seebeck coefficient. Those are of the electrons alone, and count the undoped crystal's own among them.", "The values without an axis are for grains of all orientations side by side. In so low a symmetry the axes are the conductivity's principal ones, which are found anew at each doping and temperature.", "While one sign of carrier conducts, the coefficient depends on how the relaxation time changes with energy, and not on its length. The second set of values has scattering in proportion to the density of states, which in doped crystals missed measurements by more, nearly always falling short, and sometimes had the wrong sign.", "Doping only moves the Fermi level in the static crystal's bands, which is crude at 10²¹ per cm³. Phonon drag and polarons are left out, and whether the crystal can be so doped or so heated isn't calculated."], "caution": "Some of these results are doubtful; see the notes after them.", "structure": {"cell": {"a": 6.645, "b": 3.921, "c": 7.064, "beta": 107.6}, "sites": [["Ca", "1a", 0, 0, 0], ["Sc", "1f", 0, 0.5, 0.5], ["Sc", "1g", 0.5, 0, 0.5], ["Se", "2m", 0.242, 0, 0.7231], ["Se", "2n", 0.2637, 0.5, 0.2692]], "relaxed_in": "r²SCAN+rVV10", "starting_structure": "a calculated one, made by putting other elements into a structure from the Materials Project or the Crystallography Open Database and relaxing it with the learned potential PET-OMat"}, "values": {"net_doping_per_cm3": [1e+18, 1e+19, 1e+20, 1e+21], "seebeck_coefficient_microvolt_per_K": {"300 K": [-468, -275, -117, -39], "600 K": [-579, -383, -202, -76], "900 K": [-571, -449, -260, -108]}, "seebeck_coefficient_with_scattering_by_density_of_states_microvolt_per_K": {"300 K": [-406, -215, -61, -12], "600 K": [-502, -306, -128, -31], "900 K": [-453, -365, -180, -50]}, "seebeck_coefficient_by_axis_microvolt_per_K": {"best conducting": {"300 K": [-469, -275, -116, -36], "600 K": [-576, -380, -198, -73], "900 K": [-583, -444, -255, -105]}, "second": {"300 K": [-466, -273, -114, -32], "600 K": [-572, -375, -193, -64], "900 K": [-581, -436, -246, -93]}, "third": {"300 K": [-485, -295, -165, -63], "600 K": [-654, -459, -276, -114], "900 K": [-474, -529, -337, -150]}}, "conductivity_over_relaxation_time_1e18_per_ohm_m_s": {"300 K": [0.054, 0.54, 5.1, 41], "600 K": [0.05, 0.5, 4.8, 40], "900 K": [0.051, 0.46, 4.5, 38]}, "conductivity_over_relaxation_time_by_axis_1e18_per_ohm_m_s": {"best conducting": {"300 K": [0.085, 0.85, 8.1, 60], "600 K": [0.078, 0.78, 7.5, 58], "900 K": [0.078, 0.7, 6.8, 56]}, "second": {"300 K": [0.07, 0.69, 6.5, 44], "600 K": [0.062, 0.62, 5.9, 42], "900 K": [0.06, 0.54, 5.2, 40]}, "third": {"300 K": [0.0069, 0.069, 0.76, 18], "600 K": [0.0094, 0.095, 1.1, 19], "900 K": [0.016, 0.13, 1.4, 19]}}, "undoped_seebeck_coefficient_microvolt_per_K": {"600 K": -44, "900 K": -81}, "undoped_seebeck_coefficient_with_scattering_by_density_of_states_microvolt_per_K": {"600 K": 231, "900 K": 99}, "undoped_seebeck_coefficient_by_axis_microvolt_per_K": {"best conducting": {"600 K": -215, "900 K": -179}, "second": {"600 K": 121, "900 K": 24}, "third": {"600 K": 25, "900 K": -55}}, "undoped_conductivity_over_relaxation_time_1e18_per_ohm_m_s": {"600 K": 0.00057, "900 K": 0.022}, "undoped_conductivity_over_relaxation_time_by_axis_1e18_per_ohm_m_s": {"best conducting": {"600 K": 0.00076, "900 K": 0.03}, "second": {"600 K": 0.00068, "900 K": 0.025}, "third": {"600 K": 0.00028, "900 K": 0.011}}, "undoped_carriers_of_each_sign_per_cm3": {"600 K": 5800000000000000.0, "900 K": 2.6e+17}, "fermi_level_above_the_conduction_band_bottom_eV": {"300 K": [-0.07, -0.01, 0.09, 0.32], "600 K": [-0.21, -0.09, 0.05, 0.3], "900 K": [-0.37, -0.19, 0.0, 0.28]}, "conductivity_mass_in_electron_masses": {"300 K": [0.52, 0.53, 0.55, 0.7], "600 K": [0.57, 0.57, 0.59, 0.71], "900 K": [0.61, 0.61, 0.63, 0.74]}, "seebeck_mass_in_electron_masses": {"300 K": [0.82, 0.83, 0.94, 1.3], "600 K": [0.97, 0.98, 1.0, 1.3], "900 K": [1.1, 1.1, 1.1, 1.3]}, "highest_power_factor_over_relaxation_time_1e10_W_per_m_K2_s": {"300 K": 7.7, "600 K": 24, "900 K": 45}, "doping_at_that_power_factor_per_cm3": {"300 K": 3e+20, "600 K": 4e+20, "900 K": 7e+20}, "seebeck_coefficient_at_that_power_factor_microvolt_per_K": {"300 K": -80, "600 K": -115, "900 K": -124}, "with_a_coefficient_of_at_least_100_microvolt_per_K": {"highest_power_factor_over_relaxation_time_1e10_W_per_m_K2_s": {"300 K": 7.3}, "doping_at_that_power_factor_per_cm3": {"300 K": 1e+20}, "seebeck_coefficient_at_that_power_factor_microvolt_per_K": {"300 K": -100}}, "gap_of_these_bands_eV": 0.92}, "ground_state": {"method": "r²SCAN+rVV10", "program": "dft", "energy_above_hull_meV_per_atom": 13, "magnetic_order": "none"}, "notes_on_the_results": {"notes": ["The undoped crystal's own electrons and holes change the coefficient by 10 μV/K or more up to 10¹⁸ per cm³ at 900 K, and the second set's often at heavier doping and lower temperature too. Those values hang on the gap, and on giving electrons and holes the same relaxation time. r²SCAN usually makes a gap too narrow. HSE06 gives these bands a gap of 1.42 eV.", "The bands have a gap of 0.92 eV, against a gap of 1.03 eV without spin–orbit coupling.", "Within 0.3 eV of their bottom, the conduction bands have minima at Γ (one valley) and at the zone-boundary point k = (0.5, 0.5, −0.5) (one valley, 0.11 eV higher). Here k is in the reciprocal axes of the conventional cell. Valleys with a barrier of under 15 meV between them count as one.", "The undoped values hang on the gap, and the coefficient above all on the assumption that electrons and holes have the same relaxation time. At 600 and 900 K the two sets disagree even in its sign, so the bands alone don't settle it. At 600 K they hold only for a perfect crystal, since a real one's defects can outnumber so few carriers. At 300 K the gap is too wide for the sums to give them.", "The highest power factor is sought among the dopings of 10¹⁷ to 10²¹ per cm³ that give the coefficient the carriers' own sign, and leave the Fermi level within 0.5 eV of the gap. At 300 K its coefficient is under 100 μV/K in size, so the carriers' own conduction of heat would leave a poor thermoelectric.", "The remaining notes are on the crystal's structure and ground state.", "Another structure of this formula, one built by analogy with a form of CaSc₂S₄, in space group Pnma, lies 6 meV per atom below the crystal.", "At its size, the gap in r²SCAN+rVV10 is typically 20 to 40% too narrow, by our tests, and can be under half the real one."]}, "run_times": {"this_property": ["r²SCAN single point, 2 runs (7 atoms): 9 s (54 k-points) and 16 s (240 k-points) on 4 vCPUs (AMD EPYC).", "r²SCAN single point with band energies, 2 runs (7 atoms, 54 k-points): 11 s (bands at 5 k-points) and 21 s (bands at 127 k-points) on 4 vCPUs (AMD EPYC).", "r²SCAN+SOC single point with band energies, 3 runs (7 atoms, 54 k-points): from 16 s (bands at 72 k-points) to 28 s (bands at 160 k-points) on 16 vCPUs (AMD EPYC), summing to 63 s.", "BoltzTraP2, band interpolation and Boltzmann transport (7 atoms, 6 bands, 321 irreducible k-points): 4 s on 4 vCPUs (Intel Xeon).", "BoltzTraP2, band interpolation and search for valleys (7 atoms, 6 bands, 321 irreducible k-points): 3 s on 4 vCPUs (Intel Xeon).", "Together these used 21 vCPU-minutes."]}}